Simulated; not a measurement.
{"formula": "C24H40N2O4", "space_group": "P-1", "property": "spin–orbit splittings at the band edges", "method": {"name": "r²SCAN with spin–orbit coupling", "program": "dft", "known_error": "In our tests on 11 semiconductors with no atom heavier than tellurium, r²SCAN's split-off energies were typically 5% under the measured ones (in Carrier and Wei, arXiv:cond-mat/0403409), while its gaps are usually too narrow, and its spin splittings have had only one test against measurement (Sakano et al., arXiv:1205.3005)."}, "notes": ["The bands, and so the gap, were made self-consistent with spin–orbit coupling, with no atom moved.", "The crystal has an inversion, which with time reversal keeps every level twofold, so no band's spins are split.", "Coordinates of k are in the reciprocal axes of the conventional cell.", "The remaining notes are on the crystal's structure and ground state.", "In a crystal of molecules, the gap in r²SCAN+rVV10 was typically 35 to 45% narrower than by G₀W₀ in our tests."], "values": {"r²SCAN_gap_without_the_coupling_eV": 3.73, "r²SCAN_gap_with_the_coupling_eV": 3.73, "valence_top_at": "zone-boundary point k = (0.5, 0, 0.5)", "conduction_bottom_at": "zone-boundary point k = (0.5, 0, 0.5)", "valence_spin_splitting_meV": 0, "valence_spin_splitting_coefficient_α_eV_Å": 0, "conduction_spin_splitting_meV": 0, "conduction_spin_splitting_coefficient_α_eV_Å": 0}, "structure": {"cell": {"a": 6.371, "b": 8.847, "c": 11.184, "alpha": 65.71, "beta": 74.89, "gamma": 77.32}, "sites": [["C", "2i", 0.0654, 0.2091, 0.3082], ["C", "2i", 0.0591, 0.0505, 0.7946], ["C", "2i", 0.1214, 0.05, 0.6524], ["C", "2i", 0.14, 0.8792, 0.6436], ["C", "2i", 0.1625, 0.2574, 0.1588], ["C", "2i", 0.1828, 0.8916, 0.1604], ["C", "2i", 0.2986, 0.4417, 0.5631], ["C", "2i", 0.3272, 0.4545, 0.7781], ["C", "2i", 0.353, 0.9562, 0.1952], ["C", "2i", 0.3675, 0.1433, 0.1266], ["C", "2i", 0.3796, 0.4635, 0.4302], ["C", "2i", 0.4184, 0.4776, 0.6343], ["H", "2i", 0.0183, 0.3231, 0.3301], ["H", "2i", 0.007, 0.1419, 0.5911], ["H", "2i", 0.0382, 0.2632, 0.1054], ["H", "2i", 0.1093, 0.9263, 0.8652], ["H", "2i", 0.0821, 0.5142, 0.1139], ["H", "2i", 0.153, 0.1348, 0.8018], ["H", "2i", 0.1925, 0.1341, 0.3662], ["H", "2i", 0.1421, 0.3958, 0.614], ["H", "2i", 0.2083, 0.7546, 0.2057], ["H", "2i", 0.2054, 0.8911, 0.5397], ["H", "2i", 0.2152, 0.9237, 0.0522], ["H", "2i", 0.2645, 0.7949, 0.7003], ["H", "2i", 0.282, 0.0939, 0.6054], ["H", "2i", 0.2887, 0.4639, -0.0022], ["H", "2i", 0.2872, 0.4346, 0.3752], ["H", "2i", 0.3268, 0.9188, 0.3038], ["H", "2i", 0.3387, 0.4424, 0.1444], ["H", "2i", 0.4096, 0.1784, 0.0181], ["H", "2i", 0.5023, 0.1705, 0.156], ["H", "2i", 0.5145, 0.8916, 0.1683], ["O", "2i", 0.1575, 0.3837, 0.8348], ["O", "2i", 0.4246, 0.5096, 0.8345], ["N", "2i", 0.2218, 0.4314, 0.1001]], "relaxed_in": "r²SCAN+rVV10", "starting_structure": "a measured one from the Crystallography Open Database"}, "ground_state": {"method": "r²SCAN+rVV10", "program": "dft", "energy_above_hull_meV_per_atom": 83, "magnetic_order": "none"}, "notes_on_the_results": {"notes": ["Without the coupling, neither edge is a threefold level that lies clear of the other bands, so no split-off energy is given.", "The remaining notes are on the crystal's structure and ground state.", "Its volume ends 6% smaller than in the measured structure from which it began. The calculation leaves out thermal and zero-point expansion."]}, "run_times": {"this_property": ["r²SCAN single point, 2 runs (70 atoms): 7 s (24 k-points) and 11 s (72 k-points) on 16 vCPUs (AMD EPYC).", "r²SCAN single point with band energies, 2 runs (70 atoms, 24 k-points): 11 s (bands at 23 k-points) and 20 s (bands at 91 k-points) on 16 vCPUs (AMD EPYC).", "r²SCAN+SOC single point with band energies (70 atoms, 24 k-points, with a search for the band edges over many further k-points): 20 s on 16 vCPUs (AMD EPYC).", "Together these used 18 vCPU-minutes."]}}